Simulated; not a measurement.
{"formula": "Nb2BC", "space_group": "Cmcm", "property": "optical response and colour of a metal", "method": {"name": "r²SCAN", "program": "dft", "known_error": "In our tests on 21 metals, its reflectance near 633 nm missed the measured one by 4 percentage points in the median, but by 19 to 28 in copper, TiN and AuAl₂, and in an earlier test by 38 in VN."}, "notes": ["The spectrum is that of independent particles, without local fields or spin–orbit coupling. The free electrons' damping isn't calculated, but taken as 0.1 eV. The transitions between bands are smeared by 0.1 eV, and their lifetimes, which would smooth peaks and dips, are left out.", "A reflectance is a flat surface's at normal incidence, and the colour is that of its mirror reflection in daylight. They and ε are means over polarisations. The film is free-standing and has that mean ε, and the sunlight is AM1.5G. The sphere is far smaller than the wavelength, and a value for a range is a mean over photon energy.", "The lowest plasmon is taken as the first energy at which ε₁ rises through zero with an ε₂ under 2, or under 5 if that zero is sharp. The strongest peak of energy loss can lie far higher. Over 8 eV ε₁ often grazes zero, so the plasmon can be many eV wide, and another zero could have counted. Its energy hasn't been tested against measurement."], "values": {"unscreened_plasma_energy_of_free_electrons_eV": 4.8, "least_unscreened_plasma_energy_over_polarisations_eV": 4.55, "polarisation_of_plasmon_and_onset": "none, as they are those of the mean ε", "lowest_plasmon_eV": 22.61, "interband_onset_eV": null, "reflectance_percent": {"450 nm": 51, "550 nm": 50, "633 nm": 49, "650 nm": 48}, "permittivity_at_633_nm": {"ε1": 11, "ε2": 20}, "interband_ε2": {"0.5 eV": 50, "0.75 eV": 30, "1 eV": 23, "1.25 eV": 15, "1.5 eV": 15, "2 eV": 21, "3 eV": 18, "5 eV": 12}, "colour_CIELAB": {"L*": 76, "a*": -1, "b*": -1, "C*": 2}, "sunlight_absorbed_by_an_opaque_piece_percent": 45, "daylight_through_a_10_nm_film_percent": 20, "width_of_hyperbolic_range_eV": 0.0, "absorption_of_a_small_sphere_in_water_um2_per_um3": {"400 to 700 nm": 11, "700 to 1350 nm": 6.5}, "mean_interband_ε2_from_800_to_2500_nm": 24}, "structure": {"cell": {"a": 3.223, "b": 18.186, "c": 3.143}, "sites": [["Nb", "4c", 0, 0.0718, 0.25], ["Nb", "4c", 0, 0.3077, 0.25], ["B", "4c", 0, 0.4744, 0.25], ["C", "4c", 0, 0.1894, 0.25]], "relaxed_in": "r²SCAN", "starting_structure": "a calculated one from the Alexandria database"}, "ground_state": {"method": "r²SCAN", "program": "dft", "energy_above_hull_meV_per_atom": 33, "magnetic_order": "none"}, "notes_on_the_results": {"notes": ["The free electrons' plasma energy is 4.80 eV (5.0 along a, 4.5 along b and 4.8 along c). The mean ε₁ first rises through zero at 1.30 eV, but with an ε₂ of 16 that is too damped to count as a plasmon. The lowest zero that is sharp, or has little loss, is the plasmon at 22.61 eV.", "Up to 8 eV, the mean ε₂ of the transitions between bands has a local peak of 22 at 2.4 eV. It is already over 1 at 0.3 eV, the lowest energy that is looked at, so no onset is given. A clear window, in which it stays under 1 just above the plasmon, is looked for only where the plasmon lies under 5 eV.", "At 633 nm, depending on the polarisation, it reflects 47% along a, 54% along b and 46% along c, a contrast of 8 points.", "The absorption of a small sphere of it in water has no strong, clear peak between 0.5 and 5 eV, but rises to 42 μm² per μm³ by 5 eV. The sphere's plasmon needs ε₁ near −3.5 and a small ε₂.", "From 4.64 eV to 6.02 eV, ε₁ is negative for one polarisation and positive for another, and that is the widest of several such stretches. But to count as hyperbolic it has to be larger in size than ε₂ in both, and no such range is 0.05 eV wide. Within that stretch it comes nearest at 5.76 eV, where ε is 1.5 + 11i along a, −1.0 + 10i along b and 0.49 + 11i along c."]}, "run_times": {"this_property": ["r²SCAN single point with independent-particle optics (8 atoms, 630 k-points, 315-point k-mesh for the optics, 86 bands, k·p interpolation between the k-points): 74 s on 4 vCPUs (AMD EPYC)."]}}